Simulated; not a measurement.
{"formula": "CuCdAlTe3", "space_group": "Cm", "property": "phonon spectrum", "method": {"name": "harmonic phonons by finite displacements in r²SCAN+rVV10", "program": "The DFT code for the forces and phonopy 4.13 for the dynamical matrices, with our own scripts for the force constants, their interpolation and the sums", "known_error": "In our tests of r²SCAN on insulators without moments, the highest optical frequency at Γ, without any longitudinal shift, was typically 1.3% from the measured one (91 crystals) and the entropy at 298 K 1.2% (62), with nine in ten within about 6 and 4%, but one soft polar mode was 30% too low. Those tests had phonopy's usual interpolation, and not this one, which hasn't been tested against measurement. It's least sure for the softest sound waves, which it can make too stiff or too soft, and so for the displacements, above all in layers, chains or molecules."}, "notes": ["The force constants are from frozen waves at 14 distinct wavevectors, on a superlattice that is at least 12 Å across.", "The LO–TO splitting is from Born charges and ε∞ found by perturbation theory with r²SCAN.", "The optical frequencies at Γ are without the shift of the longitudinal modes.", "The sums over the modes are given whether or not the crystal survives to each temperature, and leave out anharmonicity and thermal expansion.", "An instability between the calculated wavevectors could be missed, as could a weak one to a uniform strain.", "The Debye temperature is that of a Debye spectrum with the same mean frequency, and can lie far from the usual one, which rests on the sound waves.", "Wavevectors q are in the reciprocal axes of the conventional cell.", "The values leave out spin–orbit coupling.", "The remaining notes are on the crystal's structure and ground state.", "r²SCAN+rVV10 puts Cu's and Ag's filled d levels too high, so such a compound's gap is typically 0.6 to 1.1 eV too narrow, and can close."], "values": {"has_imaginary_modes": false, "highest_frequency_cm-1": 341, "optical_frequencies_at_gamma_cm-1": [40, 60, 68, 74, 118, 131, 141, 144, 145, 156, 164, 184, 253, 314, 328], "highest_longitudinal_frequency_at_gamma_cm-1": 341, "frequencies_at_zone_boundary_cm-1": {"q = (1, 0, 0)": [30, 34, 43, 50, 57, 58, 85, 89, 138, 143, 144, 151, 158, 163, 184, 253, 324, 341], "q = (0, 0, 1/2)": [31, 36, 41, 49, 54, 55, 96, 99, 127, 143, 146, 152, 158, 163, 184, 253, 326, 337], "q = (1, 0, 1/2)": [32, 36, 40, 48, 54, 55, 94, 98, 128, 144, 145, 154, 159, 161, 184, 253, 324, 340], "q = (1/2, 1/2, 1/2)": [36, 38, 50, 63, 72, 75, 116, 126, 133, 142, 144, 155, 162, 169, 170, 280, 291, 330], "q = (1/2, 1/2, 0)": [42, 45, 49, 64, 64, 77, 113, 115, 140, 142, 149, 154, 160, 170, 170, 284, 285, 334]}, "dispersion_cm-1": {"(ζ, 0, 0)": {"ζ = 0": [0, 0, 0, 40, 60, 69, 74, 119, 131, 141, 144, 148, 159, 165, 184, 253, 317, 339], "ζ = 1/4*": [10, 15, 25, 40, 60, 67, 73, 117, 132, 140, 144, 150, 158, 165, 184, 253, 318, 340], "ζ = 1/2": [18, 28, 39, 47, 58, 61, 69, 111, 134, 140, 144, 153, 157, 164, 184, 253, 320, 340], "ζ = 3/4*": [26, 36, 39, 52, 57, 62, 72, 101, 136, 142, 144, 153, 157, 164, 184, 253, 322, 341], "ζ = 1": [30, 34, 43, 50, 57, 58, 85, 89, 138, 143, 144, 151, 158, 163, 184, 253, 324, 341]}, "(0, ζ, 0)": {"ζ = 0": [0, 0, 0, 41, 60, 68, 74, 118, 131, 141, 145, 149, 156, 164, 185, 274, 314, 328], "ζ = 1/4*": [27, 39, 51, 63, 67, 70, 84, 123, 135, 138, 142, 153, 157, 164, 183, 279, 297, 328], "ζ = 1/2": [41, 44, 48, 62, 64, 78, 111, 125, 131, 144, 150, 156, 159, 169, 171, 284, 287, 334], "ζ = 3/4*": [40, 43, 45, 54, 61, 78, 103, 104, 129, 143, 148, 154, 157, 161, 183, 271, 301, 337], "ζ = 1": [30, 34, 43, 50, 57, 58, 85, 89, 138, 143, 144, 151, 158, 163, 184, 253, 324, 341]}, "(0, 0, ζ)": {"ζ = 0": [0, 0, 0, 40, 60, 68, 74, 118, 134, 141, 144, 146, 158, 168, 184, 253, 315, 338], "ζ = 1/8*": [14, 16, 28, 40, 60, 66, 71, 119, 131, 140, 144, 149, 157, 167, 184, 253, 317, 338], "ζ = 1/4*": [26, 29, 38, 51, 58, 59, 67, 121, 124, 143, 144, 152, 156, 166, 184, 253, 321, 338], "ζ = 3/8*": [31, 38, 39, 46, 56, 59, 79, 113, 125, 143, 145, 152, 157, 164, 184, 253, 325, 337], "ζ = 1/2": [31, 36, 41, 49, 54, 55, 96, 99, 127, 143, 146, 152, 158, 163, 184, 253, 326, 337]}}, "density_of_states": {"bin_width_cm-1": 20, "percent_of_modes": [0, 7, 16, 12, 2, 6, 8, 20, 8, 4, 0, 0, 1, 3, 4, 2, 6, 0]}, "mean_frequency_cm-1": 139, "mean_frequency_by_element_cm-1": {"Cu": 123, "Cd": 97, "Al": 275, "Te": 113}, "debye_temperature_of_the_mean_frequency_K": 267, "widest_gap_cm-1": 68, "branch_groups": [{"branches": 15, "range_cm-1": [0, 185], "kinetic_energy_percent": {"Te": 58, "Cd": 20, "Cu": 20}}, {"branches": 3, "range_cm-1": [253, 341], "kinetic_energy_percent": {"Al": 88, "Te": 12}}], "zero_point_energy_meV_per_atom": 25.9, "vibrational_free_energy_meV_per_atom": {"50 K": 24, "100 K": 18, "200 K": -8, "298 K": -45, "600 K": -202, "1000 K": -469}, "vibrational_entropy_J_per_K_mol_atoms": {"50 K": 7.4, "100 K": 17.3, "200 K": 31.5, "298 K": 40.7, "600 K": 57.7, "1000 K": 70.3}, "isochoric_heat_capacity_J_per_K_mol_atoms": {"50 K": 10.7, "100 K": 17.8, "200 K": 22.5, "298 K": 23.7, "600 K": 24.6, "1000 K": 24.8}, "isochoric_specific_heat_at_298_K_J_per_g_K": 0.243, "mean_on_site_force_constant_N_per_m": {"Cu": 66, "Cd": 80, "Al": 130, "Te": 124}, "rms_displacement_along_one_axis_at_298_K_Å": {"Cu": 0.137, "Cd": 0.139, "Al": 0.112, "Te": 0.111}, "rms_displacement_along_one_axis_at_0_K_Å": {"Cu": 0.053, "Cd": 0.047, "Al": 0.055, "Te": 0.04}, "rms_displacement_by_axis_at_298_K_Å": {"Cu": {"a": 0.141, "b": 0.13, "c": 0.139}, "Cd": {"a": 0.135, "b": 0.143, "c": 0.135}, "Al": {"a": 0.112, "b": 0.114, "c": 0.113}, "Te": {"a": 0.111, "b": 0.113, "c": 0.11}}}, "structure": {"cell": {"a": 14.451, "b": 4.342, "c": 6.21, "beta": 115.33}, "sites": [["Cu", "2a", 0, 0, 0], ["Cd", "2a", 0.3326, 0, 0.3168], ["Al", "2a", 0.6598, 0, 0.6341], ["Te", "2a", 0.1513, 0, 0.8802], ["Te", "2a", 0.5046, 0, 0.2199], ["Te", "2a", 0.8347, 0, 0.606]], "relaxed_in": "r²SCAN+rVV10", "starting_structure": "a calculated one, made by putting other elements into a structure from the Materials Project or the Crystallography Open Database and relaxing it with the learned potential PET-OMat"}, "ground_state": {"method": "r²SCAN+rVV10", "program": "dft", "energy_above_hull_meV_per_atom": 16, "magnetic_order": "none"}, "notes_on_the_results": {"notes": ["For the interpolation, each force constant, apart from the dipoles' part, which is summed by Ewald's method, is shared among its pair's periodic images, with weights that fall as the seventh power of their distance, and the shares are then adjusted to meet Born and Huang's conditions of rotational invariance and zero stress. That leaves the modes at the superlattice's own wavevectors as they were calculated.", "The zone's boundary is listed only where a wave doubles the cell. The softest mode there has 51% of its kinetic energy on Te and 45% on Cd, and moves the atoms mostly along b. Cd moves furthest.", "The dispersion's lines are in the reciprocal axes of the conventional cell, and run from Γ up to the wave that doubles the primitive cell. A point with * is interpolated, which is least sure for the lowest branches, and can make a real mode imaginary, or an imaginary one real. At ζ = 0 the longitudinal modes have their shift for that direction."]}, "run_times": {"this_property": ["r²SCAN+rVV10 single point, 61 runs: from 15 s (6 atoms, 384 k-points) to 46 s (12 atoms, 192 k-points) on 16 vCPUs (AMD EPYC), summing to 27 min.", "r²SCAN+rVV10 single point, 152 runs: from 20 s (12 atoms, 192 k-points) to 90 s (24 atoms, 96 k-points) on 16 vCPUs (AMD EPYC), summing to 2.5 h.", "r²SCAN DFPT permittivity and Born charges with their ground state (6 atoms, 135 k-points, further k-points of its own for the field's response): 32 s on 16 vCPUs (AMD EPYC).", "phonopy, phonon spectrum and thermal properties from given force constants (6 atoms): 2 s on 4 vCPUs (AMD EPYC).", "phonopy, phonon spectrum and thermal properties from given force constants (6 atoms): 10 s on 1 vCPU (Intel Xeon).", "phonopy, phonon density of states from given force constants (6 atoms): 4 s on 1 vCPU (Intel Xeon).", "phonopy, phonon dispersion from given force constants (6 atoms): 1 s on 1 vCPU (Intel Xeon).", "Together these used 47 vCPU-hours."]}}